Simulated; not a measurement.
{"formula": "LiAl3", "space_group": "Pm-3m", "property": "relaxed structure and ground state", "method": {"name": "SCAN", "program": "VASP 6.6.1", "in_general": "The crystal is relaxed with density functional theory in VASP, a plane-wave PAW code, using SCAN, a meta-GGA functional, with spin. DFT starts from a learned potential's guess (PET-MAD or PET-OMat) where that lies near the starting structure, and from the starting structure too where the guess goes far. A few collinear magnetic orders are tried wherever a moment survives, and the relaxation keeps the starting symmetry unless such an order lowers it. All this is at 0 K, for perfectly ordered crystals, without zero-point energy, spin–orbit coupling, a Hubbard U or long-range dispersion forces. VASP gives the energies, forces and stresses, and our own optimiser moves the atoms and the cell, with the stress corrected for the finite cutoff."}, "values": {"volume_Å3_per_atom": 15.91, "density_g_per_cm3": 2.29, "formation_energy_eV_per_atom": -0.1, "band_gap_eV": 0.0, "magnetic_order": "none"}, "structure": {"cell": {"a": 3.992}, "sites": [["Li", "1a", 0, 0, 0], ["Al", "3c", 0, 0.5, 0.5]], "relaxed_in": "SCAN", "starting_structure": "a calculated one from the Materials Project", "before_relaxation": {"space_group": "Pm-3m", "cell": {"a": 3.996}, "sites": [["Li", "1a", 0, 0, 0], ["Al", "3c", 0, 0.5, 0.5]]}}, "notes_on_the_results": {"notes": ["Relaxed LiAl₃: space group Pm-3m, 4 atoms in the primitive cell, 15.91 Å³ per atom, 2.29 g/cm³", "Neighbours: Li has 12 Al at 2.82 Å [cuboctahedron]. Al has 4 Li at 2.82 Å and 8 Al at 2.82 Å [cuboctahedron]. The shortest Li–Li distance is 3.99 Å.", "Formation energy: −0.100 eV per atom, from bcc Li (space group Im-3m) and fcc Al (space group Fm-3m).", "Magnetism: no moments survive from a start with parallel spins.", "Band gap (SCAN): none, so it is a metal. The density of states at the Fermi level, averaged over about 0.1 eV, is 0.30 per eV per atom."]}, "run_times": {"this_calculation": ["VASP, SCAN single point (4 atoms, 5×5×5 k-mesh, spin-polarised, light settings): 37 s on 4 vCPUs (AMD EPYC).", "The learned potential PET-OMat, finite-difference Hessian to precondition DFT's relaxation, 2 runs (4 atoms): 11 to 12 s each on 4 vCPUs (AMD EPYC).", "VASP, SCAN relaxation, 2 runs (4 atoms, 3 steps): 59 s (500 k-points) and 2.3 min (13×13×13 k-mesh) on 4 vCPUs (AMD EPYC).", "VASP, SCAN single point with band energies (4 atoms, 686 k-points, bands at 100 k-points): 77 s on 4 vCPUs (AMD EPYC).", "Together these used 22 vCPU-minutes."]}}